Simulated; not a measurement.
{"formula": "Ca4In2N", "space_group": "I4_1/amd", "property": "surface energy and work function", "of": {"face": "(1 0 3)", "termination": "Ca2In, with Ca2InN at 1.08 Å beneath it as cut"}, "method": {"name": "r²SCAN on a slab", "program": "dft", "known_error": "In our r²SCAN tests, work functions were 0.2 eV too low on average and up to 0.7 (37 faces of 16 crystals), and five elements' mean surface energies within 21% of measurement; compounds' are untested."}, "notes": ["The surface stress is rough: in our test on one face of a metal, it went from 0.8 to 1.9 N/m with the mesh and the thickness.", "The cut breaks 22.6 Ca–In (3.34 to 3.60 Å), 2.5 Ca–N (2.45 Å) and 1.3 In–In (3.17 Å) bonds per nm², for the two new faces together.", "The slab is bare and stoichiometric. A learned potential (PET-OMat) chose its cut and starting positions, from which r²SCAN relaxed it. A reconstruction may have been missed, and no other thickness was tried."], "structure": {"origin_choice": 2, "cell": {"a": 4.9, "c": 28.987}, "sites": [["Ca", "8e", 0, 0.25, 0.1242], ["Ca", "8e", 0, 0.25, 0.7939], ["In", "8e", 0, 0.25, 0.2847], ["N", "4a", 0, 0.75, 0.125]], "relaxed_in": "r²SCAN", "starting_structure": "a calculated one from the Materials Project", "slab": {"atoms": 42, "thickness_A": 13.1, "surface_cell": {"a": 4.9, "b": 16.43, "gamma": 98.6}}}, "values": {"surface_energy_J_per_m2": 0.9, "work_function_eV": 2.95, "tensile_surface_stress_averaged_over_directions_N_per_m": 0.5, "outer_atoms_move_out_from_slab_middle_A": {"In": -0.2, "Ca": -0.16}}, "ground_state": {"method": "r²SCAN", "program": "dft", "energy_above_hull_meV_per_atom": 0, "magnetic_order": "none"}, "run_times": {"this_property": ["The learned potential PET-OMat, first guess at the structure, which DFT may not use (14 atoms): 9 s on 4 vCPUs (Intel Xeon).", "The learned potential PET-OMat, screening and relaxations of candidate slabs, 4 runs: from 27 s (at most 112 atoms, 1 face) to 3.6 min (at most 112 atoms, 13 faces) on 16 vCPUs, summing to 6.0 min.", "r²SCAN relaxation in a fixed cell, 4 runs (cell with vacuum): from 20 s (14 atoms, 64 k-points, 5 steps) to 74 s (42 atoms, 24 k-points, 6 steps) on 16 vCPUs (AMD EPYC), summing to 2.9 min.", "r²SCAN single point, 7 runs: from 16 s (14 atoms, 144 k-points, cell with vacuum) to 78 s (42 atoms, 48 k-points, cell with vacuum) on 16 vCPUs, summing to 5.2 min.", "Together these used 3.8 vCPU-hours.", "These runs were for 4 cuts of its faces together."]}}